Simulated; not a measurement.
{"formula": "Sc2CuAg", "space_group": "Fm-3m", "property": "plasma frequency and Fermi velocity", "method": {"name": "r²SCAN", "program": "The DFT code and BoltzTraP2 26.3.1", "known_error": "In our tests on 28 metals, its plasma frequencies missed the measured ones by 13% in the median and were mostly too high, most of all in the magnets Fe and FeSn, at 1.7 and 2.6 times the measured."}, "notes": ["BoltzTraP2 interpolated the bands from 256 irreducible k-points. The sums over the Fermi surface are at 300 K, without spin–orbit coupling. The plasma frequency is Drude's, unscreened. All electrons are taken to have one mean free path λ, which isn't calculated. Correlations that make electrons heavier are left out."], "caution": "The crystal's structure or ground state is in some doubt; see the notes after the results.", "structure": {"cell": {"a": 6.666}, "sites": [["Sc", "8c", 0.25, 0.25, 0.25], ["Cu", "4a", 0, 0, 0], ["Ag", "4b", 0.5, 0.5, 0.5]], "relaxed_in": "r²SCAN", "starting_structure": "a calculated one from the Alexandria database"}, "values": {"plasma_frequency_eV": 5.25, "rms_fermi_velocity_1e5_m_per_s": 5.49, "resistivity_times_mean_free_path_1e-16_ohm_m2": 10.1}, "ground_state": {"method": "r²SCAN", "program": "dft", "energy_above_hull_meV_per_atom": 25, "magnetic_order": "none"}, "notes_on_the_results": {"notes": ["On their own k-mesh, these sums have 0.65 states per eV and atom at the Fermi level.", "The remaining notes are on the crystal's structure and ground state.", "Another structure of this formula, one from Alexandria in space group P4/mmm, lies 24 meV per atom below the crystal."]}, "run_times": {"this_property": ["r²SCAN single point with band energies, 5 runs (4 atoms, 9×9×9 k-mesh): from 8 s (bands at 256 k-points) to 14 s (bands at 320 k-points) on 4 vCPUs (Intel Xeon), summing to 57 s.", "BoltzTraP2, band interpolation and Boltzmann transport, 3 runs (4 atoms, 4 bands): from 7 s (45 irreducible k-points) to 9 s (104 irreducible k-points) on 4 vCPUs (AMD EPYC), summing to 24 s.", "Together these used 5.4 vCPU-minutes."]}}